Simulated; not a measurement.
{"material": "amorphous SiO₂/largely crystalline HfO₂ with an oxide layer of 75% B and 25% Ce", "family": "dipole layers between amorphous silica and largely crystalline hafnia", "design": {"dopant": "B", "codopant": "Ce", "share": 25}, "added_cations_1e14_per_cm2": {"B": 5.44, "Ce": 1.81}, "method": "Learned potentials made this structure. NEP89 quenched the two films, and PET-MAD relaxed them, and then, with every mass set to 25 u, melted the middle of the stack at 5000 K, held it at 3200 K for 4.5 ps, cooled it to 1400 K in 9 ps and then to 100 K, and relaxed it. r²SCAN at 500 eV (PAW, Γ point, dipole correction) then relaxed it for up to 12 steps, towards 0.12 eV/Å. Atoms tagged 0 stayed where the potentials put them, and those tagged 2 moved as one body. The undoped stacks' and crystalline oxides' values were calculated beforehand in the DFT code, with the same PAW files. A threshold shift is the vacuum step of a blank, which is the same stack with a layer of HfO₂, less this stack's.", "check_against_measurements": "This method missed its check: for six elements, differences between mean shifts were 0.32 V off, where 0.25 was allowed and predicting no change gives 0.44. That supports a large change's direction, and not its size. The other quantities are unchecked. No measured shift was compared for B. No measured shift was compared for Ce.", "limits": "There is no silicon channel, gate metal or fixed charge, and the layer was put at the interface by hand. The potentials have no explicit long-range electrostatics. PET-MAD's energies favour large dipoles more than r²SCAN's do, so it probably exaggerates differences between layers. The slab's free faces can set its gap. The melt's height is fixed by an assumed volume for each oxide, which the added thickness mostly repeats.", "note": "This is one small glass. Its step scatters from glass to glass by 0.6 to 1.2 V, depending on the layer, so only the mean of many is a prediction. A state's shares are as the DFT code divides it among the atoms, and another division would give other shares.", "zero_of_the_shifts": "The blank only adds HfO₂ to HfO₂, which should shift nothing, yet its vacuum step lies 0.26 ± 0.05 V from that of the stack with no layer, for an unknown cause. So the zero of these shifts is unsure by about that much, and those from the blank were mostly more negative than the measured ones.", "threshold_shift_of_all_cells_V": {"mean": -0.508, "standard_error": 0.073, "cells": 122, "mean_from_the_stack_with_no_layer": -0.241}, "r2SCAN": {"vacuum_step_hafnia_less_silica_eV": -1.08, "slab_gap_eV": 1.362, "highest_filled_state_shares": {"O": 0.95, "Si": 0.0, "Hf": 0.05, "B": 0.0, "Ce": 0.0}, "lowest_empty_state_shares": {"O": 0.04, "Si": 0.0, "Hf": 0.0, "B": 0.0, "Ce": 0.96}, "threshold_shift_V": -0.413, "largest_force_left_eV_per_angstrom": 0.103, "dopants": {"B": {"effective_coordination_number": 2.96, "oxygen_bond_angstrom": 1.372, "share_of_its_oxygens_on_Si": 0.12, "share_of_its_oxygens_on_Hf": 0.76}, "Ce": {"effective_coordination_number": 4.57, "oxygen_bond_angstrom": 2.236, "share_of_its_oxygens_on_Si": 0.08, "share_of_its_oxygens_on_Hf": 0.75}}, "Si_O_Si_bridges": 45, "oxygens_on_one_Si": 6, "O_O_bonds": 0}, "HSE06_on_that_structure": {"vacuum_step_hafnia_less_silica_eV": -1.188, "slab_gap_eV": 2.902}, "structure_from_the_learned_potentials": {"cell_angstrom": [10.5, 10.5, 29.0], "elements": "O Si Si O O Si Si O O Si O O Si O O O O O Si O O O O O O O O O Si O O Si O O O Si Si O O O Si O O O Si O O Si O O Si Si Si O Si O O O O Si O O Si Si Si O Si Si O O O O Hf Hf O Hf Hf O O O Hf Hf O O O O O O O O O O Hf O O O Hf Hf Hf O O O O O O Hf O Hf O O O O O O O O O Hf Hf Hf O O O Hf O O O Hf O O Hf Hf Hf O O Hf O O Hf O O Hf O Hf B O B O B O O O Ce O O O O O O B B O B Ce O", "tags": "100010111110100100110000101010101110111100001000010111000110101000100110121112112212122212122221121221112221121211222221211111121211212222111122111111111111111111111", "positions_angstrom": [[10.449, 10.496, 10.266], [2.773, 7.508, 6.229], [5.548, 6.995, 7.033], [3.584, 1.217, 7.974], [2.527, 2.108, 10.145], [3.217, 6.475, 8.74], [10.347, 4.929, 10.717], [2.748, 3.087, 12.563], [3.932, 10.392, 10.356], [4.448, 10.008, 11.859], [8.172, 2.443, 9.519], [2.497, 7.604, 7.829], [2.12, 10.405, 13.961], [8.548, 8.969, 6.071], [0.393, 4.509, 6.808], [10.25, 8.77, 12.268], [6.854, 7.806, 7.545], [10.115, 5.268, 9.171], [3.801, 1.296, 9.562], [4.449, 8.392, 11.909], [9.142, 8.653, 8.642], [6.147, 5.694, 6.272], [2.276, 0.732, 5.842], [8.913, 0.657, 7.609], [1.326, 4.346, 10.841], [10.33, 0.14, 5.464], [0.914, 0.433, 12.922], [8.212, 4.478, 7.515], [10.259, 10.358, 11.92], [4.796, 1.503, 5.692], [9.209, 3.972, 11.316], [2.027, 4.667, 6.762], [3.118, 6.759, 10.29], [10.47, 7.337, 19.26], [5.169, 2.112, 9.911], [0.05, 9.358, 9.062], [5.332, 3.724, 9.71], [3.47, 0.024, 13.031], [5.949, 0.111, 12.121], [1.939, 7.47, 12.352], [6.69, 4.342, 6.972], [7.545, 0.778, 5.348], [4.416, 7.71, 6.077], [2.776, 3.269, 6.352], [7.424, 10.282, 11.451], [5.593, 3.934, 8.115], [2.401, 5.958, 5.794], [9.656, 5.201, 7.624], [9.346, 6.672, 7.013], [7.219, 2.477, 12.142], [8.824, 0.057, 6.076], [2.653, 3.469, 11.02], [0.581, 7.668, 11.449], [0.82, 8.171, 9.925], [1.202, 10.078, 6.169], [2.55, 5.073, 8.25], [4.798, 6.534, 8.394], [10.254, 6.302, 11.547], [3.965, 4.268, 10.399], [6.364, 1.635, 6.105], [6.637, 4.314, 10.454], [6.475, 1.238, 7.687], [7.822, 3.281, 10.891], [3.366, 1.736, 6.459], [7.773, 1.135, 8.671], [0.888, 9.844, 7.76], [3.448, 7.139, 11.801], [8.456, 7.984, 7.337], [6.737, 3.186, 5.86], [4.86, 6.241, 14.912], [7.416, 0.051, 9.851], [1.851, 8.677, 5.576], [4.493, 3.678, 19.538], [4.611, 2.192, 23.226], [9.418, 3.882, 16.49], [2.865, 1.054, 17.486], [1.176, 9.148, 19.361], [2.86, 1.043, 23.65], [7.308, 4.499, 14.174], [7.817, 2.38, 15.713], [2.858, 10.109, 22.123], [6.363, 10.108, 22.121], [9.749, 10.285, 15.348], [4.61, 3.445, 21.644], [1.942, 8.946, 14.62], [6.363, 8.735, 23.591], [9.861, 8.734, 23.602], [8.121, 8.697, 21.64], [2.817, 10.07, 20.046], [2.858, 6.296, 23.651], [2.534, 7.604, 19.187], [4.611, 0.72, 21.835], [9.858, 4.854, 22.127], [8.11, 5.973, 21.831], [6.362, 1.043, 23.649], [4.045, 1.964, 18.819], [6.808, 6.303, 14.695], [4.61, 7.442, 23.223], [2.793, 3.023, 14.522], [1.102, 8.696, 21.64], [8.113, 3.447, 21.642], [9.985, 10.153, 20.044], [4.79, 2.775, 14.4], [10.446, 5.348, 14.88], [1.11, 0.724, 21.834], [2.857, 4.856, 22.129], [4.609, 5.97, 21.836], [1.477, 5.891, 19.127], [6.206, 4.668, 19.855], [6.362, 3.484, 23.597], [1.218, 2.242, 18.299], [8.113, 0.723, 21.831], [8.044, 10.494, 17.182], [6.287, 10.08, 19.898], [1.109, 3.445, 21.647], [2.856, 8.736, 23.591], [6.36, 6.295, 23.65], [8.113, 2.19, 23.225], [6.36, 4.856, 22.126], [8.552, 8.751, 16.188], [4.611, 8.695, 21.64], [7.274, 7.114, 16.494], [8.356, 6.258, 18.976], [6.675, 2.723, 14.03], [6.926, 6.746, 12.769], [8.638, 8.527, 18.403], [1.225, 10.264, 17.701], [8.112, 7.442, 23.222], [9.009, 1.796, 18.873], [9.856, 3.482, 23.601], [8.148, 10.406, 19.17], [0.087, 2.638, 19.761], [1.107, 7.443, 23.224], [2.815, 4.685, 20.036], [9.857, 6.291, 23.652], [9.861, 10.104, 22.125], [9.86, 1.039, 23.652], [1.108, 5.971, 21.836], [4.549, 9.015, 19.314], [2.088, 5.355, 17.28], [3.057, 3.227, 16.592], [6.582, 5.892, 18.216], [2.86, 3.485, 23.602], [1.109, 2.189, 23.229], [8.036, 3.608, 16.368], [2.372, 1.016, 15.187], [7.474, 7.96, 12.872], [4.031, 5.942, 12.694], [10.36, 4.119, 15.441], [5.465, 7.418, 18.741], [0.638, 3.05, 15.12], [7.087, 4.375, 16.9], [1.272, 6.98, 15.23], [10.254, 7.742, 16.33], [10.426, 4.576, 19.722], [4.38, 4.789, 17.807], [7.796, 8.302, 14.224], [7.595, 8.709, 11.744], [8.758, 0.443, 12.171], [3.936, 5.75, 14.056], [3.201, 4.468, 17.166], [2.811, 5.143, 14.56], [9.123, 7.337, 18.915], [9.949, 1.318, 16.553], [4.079, 9.999, 17.668]]}, "structure_after_r2SCAN": {"cell_angstrom": [10.5, 10.5, 29.0], "elements": "O Si Si O O Si Si O O Si O O Si O O O O O Si O O O O O O O O O Si O O Si O O O Si Si O O O Si O O O Si O O Si O O Si Si Si O Si O O O O Si O O Si Si Si O Si Si O O O O Hf Hf O Hf Hf O O O Hf Hf O O O O O O O O O O Hf O O O Hf Hf Hf O O O O O O Hf O Hf O O O O O O O O O Hf Hf Hf O O O Hf O O O Hf O O Hf Hf Hf O O Hf O O Hf O O Hf O Hf B O B O B O O O Ce O O O O O O B B O B Ce O", "tags": "100010111110100100110000101010101110111100001000010111000110101000100110121112112212122212122221121221112221121211222221211111121211212222111122111111111111111111111", "positions_angstrom": [[10.426, 10.508, 10.243], [2.773, 7.508, 6.229], [5.548, 6.995, 7.033], [3.584, 1.217, 7.974], [2.497, 2.216, 10.053], [3.217, 6.475, 8.74], [10.33, 4.961, 10.721], [2.792, 3.136, 12.466], [3.895, 10.466, 10.379], [4.43, 10.072, 11.867], [8.219, 2.464, 9.456], [2.497, 7.604, 7.829], [2.112, 10.538, 13.887], [8.548, 8.969, 6.071], [0.393, 4.509, 6.808], [10.293, 8.806, 12.283], [6.854, 7.806, 7.545], [10.115, 5.268, 9.171], [3.778, 1.356, 9.557], [4.358, 8.463, 11.952], [9.142, 8.653, 8.642], [6.147, 5.694, 6.272], [2.276, 0.732, 5.842], [8.913, 0.657, 7.609], [1.346, 4.481, 10.862], [10.33, 0.14, 5.464], [0.938, 0.527, 12.814], [8.212, 4.478, 7.515], [10.259, 10.385, 11.893], [4.796, 1.503, 5.692], [9.239, 3.941, 11.306], [2.027, 4.667, 6.762], [3.108, 6.826, 10.27], [10.324, 7.554, 19.05], [5.144, 2.158, 9.932], [0.05, 9.358, 9.062], [5.348, 3.761, 9.707], [3.5, 0.173, 13.034], [5.954, 0.09, 12.151], [1.904, 7.402, 12.351], [6.69, 4.342, 6.972], [7.545, 0.778, 5.348], [4.416, 7.71, 6.077], [2.776, 3.269, 6.352], [7.419, 10.317, 11.436], [5.593, 3.934, 8.115], [2.401, 5.958, 5.794], [9.656, 5.201, 7.624], [9.346, 6.672, 7.013], [7.211, 2.368, 11.988], [8.824, 0.057, 6.076], [2.655, 3.563, 10.943], [0.552, 7.673, 11.441], [0.824, 8.183, 9.932], [1.202, 10.078, 6.169], [2.55, 5.073, 8.25], [4.798, 6.534, 8.394], [10.161, 6.35, 11.521], [3.984, 4.351, 10.354], [6.364, 1.635, 6.105], [6.676, 4.329, 10.428], [6.475, 1.238, 7.687], [7.851, 3.273, 10.832], [3.366, 1.736, 6.459], [7.773, 1.135, 8.671], [0.888, 9.844, 7.76], [3.431, 7.169, 11.78], [8.456, 7.984, 7.337], [6.737, 3.186, 5.86], [4.982, 6.295, 14.777], [7.386, 0.095, 9.848], [1.851, 8.677, 5.576], [4.399, 3.926, 19.198], [4.492, 2.466, 22.856], [9.396, 4.082, 16.172], [2.784, 1.224, 17.387], [1.014, 9.366, 19.038], [2.74, 1.318, 23.28], [7.283, 4.47, 13.801], [7.781, 2.539, 15.539], [2.738, 10.384, 21.753], [6.244, 10.382, 21.751], [9.736, 10.41, 15.081], [4.491, 3.719, 21.275], [1.95, 9.068, 14.51], [6.243, 9.009, 23.221], [9.742, 9.008, 23.233], [8.002, 8.971, 21.27], [2.665, 10.386, 19.62], [2.739, 6.57, 23.282], [2.389, 7.844, 18.858], [4.491, 0.995, 21.466], [9.739, 5.128, 21.757], [7.991, 6.247, 21.462], [6.242, 1.317, 23.28], [4.07, 2.152, 18.587], [6.917, 6.273, 14.519], [4.491, 7.717, 22.853], [2.786, 3.12, 14.407], [0.983, 8.971, 21.27], [7.994, 3.721, 21.273], [9.864, 10.48, 19.684], [4.763, 2.844, 14.343], [10.438, 5.48, 14.535], [0.99, 0.998, 21.464], [2.738, 5.13, 21.76], [4.49, 6.244, 21.467], [1.317, 6.11, 18.838], [6.11, 4.889, 19.499], [6.243, 3.759, 23.228], [1.092, 2.397, 18.145], [7.993, 0.998, 21.461], [7.931, 10.652, 16.817], [6.16, 10.304, 19.537], [0.99, 3.72, 21.277], [2.737, 9.01, 23.221], [6.241, 6.569, 23.28], [7.993, 2.465, 22.855], [6.241, 5.131, 21.757], [8.512, 8.888, 15.913], [4.492, 8.969, 21.27], [7.194, 7.333, 16.262], [8.206, 6.492, 18.702], [6.62, 2.721, 13.862], [6.914, 6.742, 12.588], [8.564, 8.752, 18.121], [1.05, 10.458, 17.377], [7.993, 7.717, 22.853], [8.85, 2.032, 18.461], [9.737, 3.757, 23.231], [8.006, 10.633, 18.797], [-0.129, 2.838, 19.491], [0.988, 7.718, 22.854], [2.712, 4.954, 19.677], [9.738, 6.565, 23.282], [9.741, 10.379, 21.755], [9.741, 1.314, 23.282], [0.989, 6.245, 21.466], [4.426, 9.222, 18.985], [1.96, 5.571, 16.996], [2.882, 3.381, 16.476], [6.461, 6.135, 17.87], [2.741, 3.76, 23.232], [0.99, 2.464, 22.859], [8.025, 3.808, 16.056], [2.288, 1.16, 15.099], [7.49, 7.944, 12.676], [4.07, 5.965, 12.611], [10.332, 4.263, 15.118], [5.338, 7.624, 18.428], [0.585, 3.179, 14.822], [7.08, 4.701, 16.424], [1.259, 7.097, 15.009], [10.215, 7.825, 16.106], [10.28, 4.79, 19.388], [4.286, 5.022, 17.445], [7.888, 8.287, 13.998], [7.606, 8.724, 11.574], [8.758, 0.427, 12.184], [4.017, 5.811, 13.975], [3.073, 4.683, 16.89], [2.887, 5.239, 14.512], [8.991, 7.556, 18.666], [9.928, 1.467, 16.27], [4.0, 10.178, 17.325]]}, "run_times": ["melt and quench of 2 cells with the learned potential PET-MAD, 64 runs (165 atoms): 2,127 to 4,550 s each on 4 vCPUs (AMD EPYC, Intel Xeon).", "r²SCAN relaxation, 126 runs (165 atoms): 375 to 9,217 s each on 16 vCPUs (AMD EPYC, Intel Xeon).", "HSE06 single point, 3 runs (165 atoms): 893 to 955 s each on 16 vCPUs (Intel Xeon).", "r²SCAN relaxation, with no result as it passed its time limit: 21,604 s on 16 vCPUs (Intel Xeon)."]}